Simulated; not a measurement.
{"fragment": "Ti(C2H4)Br3", "formula": "TiC2H4Br3", "face": "Al₃Ti(110)", "about": "Part of a network of reactions for the thermal atomic layer deposition of Al3Ti on itself. The slab was cut from the crystal at rev-vdW-DF2's lattice (a = 3.833, c = 8.610 Å), and is 8.1 Å thick, with its lowest 57% of atoms held and Al outermost. In rev-vdW-DF2 it had the lowest surface energy of 23 endings of 9 low-index faces that aren't polar, each in its smallest cell, at chemical potentials midway between those of the film's equilibria with its two neighbouring solids. In rev-vdW-DF2's tests of this slab with Cl, CO and an adatom, a finer k-mesh than the energies' moved an energy of adsorption by up to 0.03 eV (1.9%), a wider cell (where the site was the same) by 0.007 eV (0.5%), and more held layers by 0.07 eV (4.5%), where the percentages are of those energies' mean size.", "method": "Plane-wave PAW DFT. rev-vdW-DF2 made the structures and vibrations, from starts that learned potentials proposed, and r²SCAN+rVV10, optB88-vdW and RPBE are single points on those structures. optB88-vdW is close kin to rev-vdW-DF2, so their agreement shows little, and RPBE has no dispersion, so it binds large fragments too weakly. A star marks what is adsorbed. Each fragment is alone in its cell on a clean face, where a film that grows is crowded and rough. Energies are electronic, with no zero-point energy unless they say so. The slab is Al66Ti18, with its lowest 48 atoms held, in a cell of 1.40 nm² by 25 Å, with a dipole correction. Its k-mesh is 2×2 shifted for structures and 3×3 shifted for energies, which are extrapolated from a Gaussian smearing of 0.2 eV. Each energy had a search for lower electronic states. rev-vdW-DF2's also tested for a magnet, and the other methods have spin only where it found one. Free molecules and solids were relaxed in rev-vdW-DF2 too, in cells and meshes of their own, and each method has one cutoff for them and the slab. Atoms count as bonded within 1.22 times the sum of their covalent radii plus 0.1 Å, and hollows of different stacking aren't told apart. Wavenumbers are with the slab held still, so by the reduced mass the stretch of a bond to one of its atoms is too low, by up to about half where that atom is much the lighter.", "search": "The learned potential PET-MAD relaxed 112 starts, which were made by docking it at random sites. It then tried 96 changes to the lowest. Another learned potential relaxed 144 more starts. DFT relaxed 5 of the proposed structures.", "known_errors": ["Against 9 binding energies of H, O and small molecules on Ru, Rh and Ir, derived from measurements, the mean absolute error was 0.33 eV (29% of the mean size) in rev-vdW-DF2, 0.49 (43%) in r²SCAN+rVV10, 0.33 (29%) in optB88-vdW and 0.29 (25%) in RPBE. In rev-vdW-DF2, all of them were too strong. RPBE's error is mostly that of NH₃ and two alkanes, which it binds too weakly or not at all. In rev-vdW-DF2, 7 differences between them of over 0.2 eV (0.61 on average) were 25% off, and 100% had the right sign. So rev-vdW-DF2 missed our pass mark (0.2 eV and 25%, with differences under 50% off and 85% right in sign). Trends between faces are barely tested. No measured case had a halogen, a precursor or a large ligand, or was on Mo or a compound.", "In all 26 whole reactions that were checked against tabulated enthalpies (of metal halides, carbonyls and RuO₄), all four methods put the way from the gaseous precursor to the film too far uphill, by a mean 1.6 to 1.9 eV a molecule (47% to 57% of the mean size). Their spread doesn't show this error, and how it's shared among the steps is unknown.", "A random 75 early fragments were searched again, about three times as hard and from another seed. In rev-vdW-DF2 that found a state over 0.1 eV lower (3% of a mean formation energy) in 6 of them, by at most 0.8 eV. The larger ones among them had had about 50 to 65 starts on PET-MAD, where later ones have 112."], "first_starts_that_became_something_else_on_PET-MAD": {"Ti(C2H4)Br2* + Br*": 28}, "formation_energy_eV": {"reaction": "Ti(solid) + 3 HBr(g) + 2 CH4(g) → Ti(C2H4)Br3* + 3.5 H2(g)", "rev-vdW-DF2": -4.01, "r²SCAN+rVV10": -4.2, "optB88-vdW": -4.26, "RPBE": -2.23, "range": "2.03 eV, 55% of their mean size (0.25 eV without RPBE)", "signs": "agree"}, "in_rev-vdW-DF2": {"bonded": "Ti to 4 Al and 1 Ti; Br to 1 Al (×3); C to 1 Al (×2)", "bonds_to_the_slab_Å": {"Ti1–Al(s)": [2.73, 2.99, 3.01, 3.12], "Ti1–Ti(s)": [2.77], "Br2–Al(s)": [2.5], "Br3–Al(s)": [2.51], "Br4–Al(s)": [2.56], "C5–Al(s)": [2.13], "C8–Al(s)": [2.05]}, "own_bonds_Å": {"Ti1–Br2": 2.67, "Ti1–Br3": 2.61, "Ti1–Br4": 2.59, "Ti1–C5": 2.37, "Ti1–H7": 2.14, "C5–C8": 1.53}, "bader_charge_e": -2.21, "bader_charges_e": {"Ti1": 1.18, "Br2": -0.72, "Br3": -0.69, "Br4": -0.68, "C5": -0.67, "C8": -0.61}, "work_function_eV": {"clean": 4.3, "with_it": 4.46}, "d_band_centre_of_the_bonded_atoms_when_clean_eV": 1.23, "largest_move_of_a_slab_atom_Å": 0.19, "poses_and_their_eV_above_it_on_the_structures_mesh": [["Ti to 4 Al and 1 Ti; Br to 1 Al (×3); C to 1 Al (×2)", 0.0], ["Ti to 4 Al and 1 Ti; Br to 1 Al (×3); C to 1 Al", 0.36], ["Ti to 5 Al; Br to 1 Al (×3); C to 1 Al (×2)", 0.52]], "structure_Å": "Ti1 0.00 0.00 1.53; Br2 1.73 1.75 2.55; Br3 1.65 -1.75 2.52; Br4 -1.74 1.69 2.44; C5 -1.57 -1.68 2.10; H6 -1.23 -2.70 2.34; H7 -1.17 -1.08 2.96; C8 -3.09 -1.61 2.04; H9 -3.45 -0.60 2.28; H10 -3.55 -2.32 2.75; Ti(s) 0.20 0.16 -1.23; Al(s) -1.14 -1.98 0.04; Al(s) 1.58 2.29 0.11; Al(s) 1.63 -2.01 0.03; Al(s) -1.18 2.32 0.02; Al(s) -3.89 -1.96 0.19"}, "run_times": ["a search for a fragment's poses with the learned potential PET-MAD (94 atoms): 690 s on 16 vCPUs (AMD EPYC).", "relaxations with a learned potential, and not DFT (94 atoms): 27 s on one shared H100.", "rev-vdW-DF2 relaxation of a slab, 6 runs (84 to 94 atoms): 22 to 801 s each on 16 vCPUs (AMD EPYC, Intel Xeon).", "rev-vdW-DF2 single point on a slab, with a search for lower electronic states, 3 runs (84 to 94 atoms): 16 to 228 s each on 16 vCPUs (AMD EPYC).", "r²SCAN+rVV10 single point on a slab, with a search for lower electronic states, 2 runs (84 to 94 atoms): 87 to 209 s each on 16 vCPUs (AMD EPYC, Intel Xeon).", "optB88-vdW single point on a slab, with a search for lower electronic states, 2 runs (84 to 94 atoms): 23 to 49 s each on 16 vCPUs (AMD EPYC).", "RPBE single point on a slab, with a search for lower electronic states, 2 runs (84 to 94 atoms): 21 to 34 s each on 16 vCPUs (AMD EPYC).", "rev-vdW-DF2 force constants of an adsorbate by finite differences in the DFT code, 2 runs (94 atoms): 514 to 708 s each on 16 vCPUs (Intel Xeon)."]}